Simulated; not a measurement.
{"formula": "AlS", "space_group": "C2/m", "property": "spin–orbit splittings at the band edges", "method": {"name": "r²SCAN with spin–orbit coupling", "program": "dft", "known_error": "In our tests on 11 semiconductors with no atom heavier than tellurium, r²SCAN's split-off energies were typically 5% under the measured ones (in Carrier and Wei, arXiv:cond-mat/0403409), while its gaps are usually too narrow, and its spin splittings have had only one test against measurement (Sakano et al., arXiv:1205.3005)."}, "notes": ["The bands, and so the gap, were made self-consistent with spin–orbit coupling, with no atom moved.", "The crystal has an inversion, which with time reversal keeps every level twofold, so no band's spins are split.", "Coordinates of k are in the reciprocal axes of the conventional cell.", "The remaining notes are on the crystal's structure and ground state.", "The gap in r²SCAN+rVV10 is typically 20 to 30% too narrow, by our tests."], "caution": "The crystal's structure or ground state is in some doubt; see the notes after the results.", "values": {"r²SCAN_gap_without_the_coupling_eV": 1.68, "r²SCAN_gap_with_the_coupling_eV": 1.68, "valence_top_at": "near k = (0.98, 0.01, −0.25)", "conduction_bottom_at": "near k = (0.01, 0.43, −0.5)", "valence_spin_splitting_meV": 0, "valence_spin_splitting_coefficient_α_eV_Å": 0, "conduction_spin_splitting_meV": 0, "conduction_spin_splitting_coefficient_α_eV_Å": 0}, "structure": {"cell": {"a": 16.025, "b": 3.6, "c": 9.555, "beta": 106.66}, "sites": [["Al", "4i", 0.0748, 0, 0.0961], ["Al", "4i", 0.2365, 0, 0.7065], ["Al", "4i", 0.3471, 0, 0.5618], ["S", "4i", 0.064, 0, 0.3333], ["S", "4i", 0.3555, 0, 0.3229], ["S", "4i", 0.3383, 0, 0.9316]], "relaxed_in": "r²SCAN+rVV10", "starting_structure": "a calculated one from the Alexandria database"}, "ground_state": {"method": "r²SCAN+rVV10", "program": "dft", "energy_above_hull_meV_per_atom": 81, "magnetic_order": "none"}, "notes_on_the_results": {"notes": ["Without the coupling, neither edge is a threefold level that lies clear of the other bands, so no split-off energy is given.", "The remaining notes are on the crystal's structure and ground state.", "Another structure of this formula, one built by analogy with a form of GaS, in space group P6_3/mmc, lies 41 meV per atom below the crystal."]}, "run_times": {"this_property": ["r²SCAN single point, 2 runs (12 atoms): 7 s (60 k-points) and 11 s (180 k-points) on 4 vCPUs (AMD EPYC).", "r²SCAN single point with band energies, 2 runs (12 atoms, 60 k-points): 5 s (bands at 53 k-points) and 8 s (bands at 90 k-points) on 16 vCPUs (AMD EPYC).", "r²SCAN single point with band energies, 2 runs (12 atoms, 60 k-points): 7 s (bands at 11 k-points) and 10 s (bands at 37 k-points) on 4 vCPUs (AMD EPYC).", "r²SCAN+SOC single point with band energies (12 atoms, 60 k-points, with a search for the band edges over many further k-points): 10 s on 16 vCPUs (AMD EPYC).", "Together these used 8.5 vCPU-minutes."]}}